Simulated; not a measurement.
{"material": "amorphous Lu₀.₇Si₀.₃O₁.₆₅ on InGaAs₂", "family": "amorphous insulators on silicon, germanium and other cubic channels", "design": {"channel": "InGaAs2", "host": "Lu", "guest": "Si", "share": 0.3, "nitrogen": 0}, "what": "one cell of amorphous Lu₀.₇Si₀.₃O₁.₆₅", "formula": "Lu28O66Si12", "method": "Quenched from the melt with the learned potential PET-MAD, which also gave the vibrations, and relaxed with its cell in r²SCAN (our DFT code). The gap with vibrations is from one snapshot, so its difference from the gap at rest is noisy. A gap is at Γ. It passes over one filled level for every 20 anions, and up to as many empty ones that are spread over fewer than ten atoms. The optical permittivity is from r²SCAN in VASP.", "check_against_measurements": {"summary": "This method failed its check, against internal photoemission from one group on 12 channels and photoemission from seven groups on silicon. Between channels, a change in the insulator's conduction edge over the channel's valence edge was 0.68 eV off (root mean square), where 0.5 was allowed and predicting no change gives 0.70. A change of insulator was 0.69 eV off for electrons, against 0.64, and 0.87 for holes, against 0.92. Without silica, both were about twice as far off as predicting no change. Against internal photoemission, the conduction edges of insulators other than silica lay 0.5 eV too low on silicon, on average, and 0.5 eV too high on germanium. Barriers for holes were 0.7 eV too high on average, and Al₂O₃'s and HfO₂'s on silicon 0.9 to 2.3 eV too high. Nine of the alloy channels weren't compared, SiGe among them. The channel's gap, which the barrier for electrons subtracts, is unchecked, as are the density, the permittivity and the bonds.", "properties": {}}, "caveats": ["By our own rule, a cell is partly crystallised if its cations' strongest Bragg peak is over half a perfect crystal's. Glassy ones have 0.15 to 0.4 of it, and some lie between.", "The hybrid's gaps of these glasses can miss those of real films by about 2 eV either way. Silica's is 9.9 eV against a measured 8.9 (Afanas'ev and Stesmans, 2000)."], "quench_ps": 13.8, "partly_crystallised": false, "density_g_cm3": 7.052, "optical_permittivity_zz": 3.149, "gap_ev": {"r2scan": 3.88, "hse06": 4.985, "dielectric_dependent_pbe0": 6.351, "dielectric_dependent_pbe0_with_vibrations": 6.2}, "cations": {"Lu": {"anions_around": 6.429, "median_bond_angstrom": 2.261}, "Si": {"anions_around": 4.083, "median_bond_angstrom": 1.634}}, "largest_force_left_ev_angstrom": 0.037, "structure_from_learned_potential": {"lattice_angstrom": [[11.397, 0.0, 0.0], [0.0, 11.397, 0.0], [0.0, 0.0, 11.397]], "sites_fractional": [["O", 0.2964, 0.3465, 0.5283], ["O", 0.0316, 0.4588, 0.8738], ["O", 0.7881, 0.5616, 0.7616], ["O", 0.7097, 0.8397, 0.0619], ["O", 0.1661, 0.1514, 0.0225], ["O", 0.066, 0.9507, 0.0854], ["Si", 0.8544, 0.4087, 0.4188], ["Si", 0.7734, 0.8267, 0.2022], ["Lu", 0.2924, 0.3885, 0.1917], ["O", 0.4902, 0.9779, 0.1178], ["Lu", 0.5208, 0.5798, 0.0129], ["O", 0.2731, 0.0993, 0.8399], ["O", 0.145, 0.1662, 0.4968], ["Si", 0.1224, 0.416, 0.7697], ["Si", 0.2461, 0.2109, 0.9249], ["O", 0.1834, 0.2774, 0.2938], ["Lu", 0.5212, 0.8972, 0.9322], ["Si", 0.8734, 0.0685, 0.2978], ["O", 0.9444, 0.2989, 0.4294], ["O", 0.48, 0.4919, 0.1792], ["Lu", 0.3969, 0.6454, 0.2775], ["Lu", 0.6362, 0.7477, 0.4184], ["Lu", 0.9004, 0.9233, 0.9926], ["O", 0.9962, 0.9343, 0.8255], ["O", 0.9182, 0.4045, 0.0726], ["O", 0.7949, 0.1066, 0.4102], ["Lu", 0.1596, 0.9614, 0.4523], ["O", 0.5935, 0.8899, 0.5246], ["O", 0.4774, 0.6528, 0.4507], ["O", 0.0295, 0.9685, 0.5947], ["Lu", 0.4045, 0.8314, 0.5436], ["O", 0.6401, 0.264, 0.1315], ["O", 0.0328, 0.7669, 0.3649], ["O", 0.8059, 0.0762, 0.9683], ["Si", 0.0414, 0.4584, 0.0213], ["O", 0.186, 0.8614, 0.7317], ["Lu", 0.403, 0.0745, 0.7131], ["O", 0.3669, 0.2727, 0.9761], ["O", 0.6395, 0.8644, 0.2623], ["Lu", 0.4991, 0.1614, 0.0651], ["O", 0.732, 0.9216, 0.7271], ["O", 0.904, 0.5084, 0.3293], ["O", 0.5522, 0.4638, 0.8678], ["Si", 0.0484, 0.8771, 0.7026], ["Lu", 0.9612, 0.1318, 0.5302], ["Lu", 0.3787, 0.4177, 0.8307], ["Lu", 0.7283, 0.1293, 0.8084], ["O", 0.424, 0.2577, 0.7019], ["O", 0.5016, 0.273, 0.472], ["O", 0.6022, 0.0908, 0.6429], ["Si", 0.1524, 0.6937, 0.3833], ["O", 0.4173, 0.2433, 0.2333], ["Lu", 0.3164, 0.1714, 0.3933], ["Lu", 0.2726, 0.7069, 0.831], ["O", 0.3351, 0.0133, 0.5411], ["O", 0.8974, 0.7706, 0.1335], ["O", 0.7876, 0.2911, 0.8737], ["O", 0.3692, 0.6952, 0.6653], ["O", 0.9839, 0.7553, 0.6549], ["O", 0.844, 0.7572, 0.9072], ["O", 0.349, 0.864, 0.9122], ["O", 0.001, 0.0355, 0.3558], ["Lu", 0.5626, 0.3521, 0.2769], ["Lu", 0.8542, 0.3866, 0.725], ["O", 0.4865, 0.7455, 0.1257], ["O", 0.7548, 0.7011, 0.5487], ["O", 0.201, 0.3126, 0.8332], ["O", 0.7225, 0.3636, 0.3856], ["Si", 0.726, 0.7234, 0.9746], ["O", 0.8336, 0.1909, 0.6524], ["Lu", 0.0891, 0.7625, 0.1265], ["Si", 0.6163, 0.9479, 0.6514], ["O", 0.8295, 0.9572, 0.2217], ["Si", 0.4274, 0.3308, 0.5813], ["O", 0.1216, 0.5756, 0.4616], ["O", 0.3531, 0.5704, 0.9369], ["O", 0.8672, 0.4798, 0.5412], ["O", 0.2372, 0.0346, 0.2997], ["Lu", 0.8114, 0.248, 0.0525], ["O", 0.4322, 0.8408, 0.3232], ["O", 0.0314, 0.5888, 0.0789], ["Lu", 0.1769, 0.9478, 0.9207], ["O", 0.7173, 0.6044, 0.0513], ["Lu", 0.1224, 0.3569, 0.459], ["O", 0.453, 0.4626, 0.6311], ["O", 0.047, 0.3679, 0.6619], ["O", 0.2118, 0.6851, 0.2527], ["O", 0.2222, 0.5114, 0.7322], ["O", 0.161, 0.3998, 0.0623], ["Lu", 0.687, 0.2229, 0.5303], ["Lu", 0.8149, 0.7414, 0.724], ["Lu", 0.6183, 0.5234, 0.7105], ["Lu", 0.1044, 0.1169, 0.1974], ["O", 0.7799, 0.7114, 0.2969], ["Lu", 0.8667, 0.5776, 0.1619], ["O", 0.4973, 0.9072, 0.7221], ["O", 0.6097, 0.7244, 0.8909], ["O", 0.1435, 0.7648, 0.956], ["O", 0.2401, 0.773, 0.4647], ["O", 0.5483, 0.0835, 0.8942], ["Si", 0.5062, 0.8659, 0.2052], ["Lu", 0.9185, 0.6515, 0.4726], ["O", 0.6772, 0.3654, 0.6489], ["Lu", 0.3165, 0.563, 0.5459], ["O", 0.3138, 0.4932, 0.3483], ["O", 0.91, 0.1642, 0.198]]}, "structure_after_r2scan": {"lattice_angstrom": [[11.922, -0.082, -0.095], [-0.082, 11.228, -0.13], [-0.095, -0.13, 11.072]], "sites_fractional": [["O", 0.3101, 0.3402, 0.5171], ["O", 0.0319, 0.4527, 0.8649], ["O", 0.7845, 0.5634, 0.7701], ["O", 0.7058, 0.838, 0.0628], ["O", 0.1633, 0.1536, 0.0234], ["O", 0.0558, 0.9546, 0.0835], ["Si", 0.864, 0.4058, 0.4148], ["Si", 0.7693, 0.8259, 0.2054], ["Lu", 0.2954, 0.3825, 0.1847], ["O", 0.5007, 0.9831, 0.1194], ["Lu", 0.522, 0.5764, 0.0195], ["O", 0.2709, 0.0999, 0.8387], ["O", 0.15, 0.1635, 0.4942], ["Si", 0.124, 0.4098, 0.7624], ["Si", 0.2433, 0.2116, 0.927], ["O", 0.1915, 0.2712, 0.2863], ["Lu", 0.5195, 0.8931, 0.9283], ["Si", 0.8775, 0.0693, 0.304], ["O", 0.9588, 0.3033, 0.4182], ["O", 0.4784, 0.4946, 0.1868], ["Lu", 0.383, 0.654, 0.2705], ["Lu", 0.6351, 0.7301, 0.4184], ["Lu", 0.8926, 0.9296, 0.9965], ["O", 0.9932, 0.9284, 0.8324], ["O", 0.9263, 0.4021, 0.0719], ["O", 0.8079, 0.1113, 0.4207], ["Lu", 0.1541, 0.9573, 0.4577], ["O", 0.5967, 0.8831, 0.5171], ["O", 0.4723, 0.6508, 0.4424], ["O", 0.0289, 0.9755, 0.6015], ["Lu", 0.4095, 0.8341, 0.5345], ["O", 0.6382, 0.2671, 0.1353], ["O", 0.0418, 0.771, 0.3752], ["O", 0.7984, 0.0812, 0.968], ["Si", 0.0411, 0.4618, 0.0182], ["O", 0.1699, 0.8499, 0.7334], ["Lu", 0.4087, 0.0704, 0.7263], ["O", 0.3583, 0.2764, 0.9848], ["O", 0.6364, 0.8539, 0.2657], ["Lu", 0.4993, 0.1668, 0.0648], ["O", 0.7287, 0.9224, 0.7271], ["O", 0.9016, 0.5103, 0.3235], ["O", 0.5438, 0.445, 0.8821], ["Si", 0.0397, 0.8749, 0.7036], ["Lu", 0.9716, 0.1469, 0.5418], ["Lu", 0.3743, 0.4165, 0.8298], ["Lu", 0.7223, 0.1414, 0.8076], ["O", 0.426, 0.2555, 0.7005], ["O", 0.5159, 0.2804, 0.4726], ["O", 0.6063, 0.0919, 0.6378], ["Si", 0.1517, 0.6871, 0.3847], ["O", 0.4216, 0.2412, 0.2368], ["Lu", 0.3152, 0.1598, 0.393], ["Lu", 0.278, 0.7122, 0.8303], ["O", 0.3371, 0.013, 0.542], ["O", 0.892, 0.776, 0.1376], ["O", 0.7845, 0.3022, 0.8819], ["O", 0.3689, 0.7016, 0.6635], ["O", 0.9702, 0.7571, 0.6477], ["O", 0.8366, 0.7581, 0.9098], ["O", 0.3528, 0.8817, 0.8946], ["O", 0.9999, 0.0334, 0.3596], ["Lu", 0.5627, 0.3552, 0.2847], ["Lu", 0.8583, 0.3928, 0.7306], ["O", 0.483, 0.75, 0.1174], ["O", 0.7525, 0.6887, 0.5468], ["O", 0.2021, 0.3133, 0.8334], ["O", 0.7353, 0.3584, 0.3822], ["Si", 0.7215, 0.7204, 0.9713], ["O", 0.8368, 0.1971, 0.6582], ["Lu", 0.0821, 0.7679, 0.131], ["Si", 0.6183, 0.9475, 0.6469], ["O", 0.8171, 0.961, 0.2291], ["Si", 0.4342, 0.3306, 0.5788], ["O", 0.1193, 0.5682, 0.4604], ["O", 0.3626, 0.5766, 0.9331], ["O", 0.8747, 0.4777, 0.5437], ["O", 0.2254, 0.0237, 0.2977], ["Lu", 0.8069, 0.2517, 0.0624], ["O", 0.4294, 0.8499, 0.3195], ["O", 0.0205, 0.5983, 0.0639], ["Lu", 0.1726, 0.9495, 0.9219], ["O", 0.7126, 0.6017, 0.0521], ["Lu", 0.1339, 0.3575, 0.4513], ["O", 0.4558, 0.4661, 0.6345], ["O", 0.0514, 0.3508, 0.653], ["O", 0.2015, 0.6829, 0.2477], ["O", 0.22, 0.5072, 0.7251], ["O", 0.1593, 0.4145, 0.0631], ["Lu", 0.6941, 0.2229, 0.5287], ["Lu", 0.8093, 0.7441, 0.7214], ["Lu", 0.619, 0.5136, 0.7308], ["Lu", 0.098, 0.1154, 0.2005], ["O", 0.7812, 0.7105, 0.3007], ["Lu", 0.8651, 0.5796, 0.1535], ["O", 0.505, 0.9047, 0.7165], ["O", 0.6097, 0.7162, 0.8834], ["O", 0.1692, 0.7707, 0.9741], ["O", 0.248, 0.7619, 0.4624], ["O", 0.5429, 0.0855, 0.89], ["Si", 0.5097, 0.8686, 0.2058], ["Lu", 0.9145, 0.6551, 0.4691], ["O", 0.6826, 0.3613, 0.658], ["Lu", 0.3204, 0.564, 0.5419], ["O", 0.3035, 0.4981, 0.3416], ["O", 0.9116, 0.1619, 0.1987]]}, "run_times": ["r²SCAN and HSE06 on the channel's crystal in our DFT code (8 atoms): 279 s on 16 vCPUs (AMD EPYC).", "melt, quench and vibrations of the glass with PET-MAD, 6 runs (106 atoms): 915 to 2,769 s each on 4 vCPUs (AMD EPYC, Intel Xeon).", "r²SCAN relaxation of the glass in our DFT code, 6 runs (106 atoms): 252 to 762 s each on 16 vCPUs (AMD EPYC, Intel Xeon).", "levels of the glass in our DFT code, once with HSE06 and twice with dielectric-dependent PBE0, 6 runs (106 atoms): 599 to 794 s each on 16 vCPUs (Intel Xeon).", "melt and quench of the insulator on the channel with PET-MAD, 10 runs (243 atoms): 1,129 to 1,795 s each on 16 vCPUs (AMD EPYC).", "r²SCAN relaxation of the stack in our DFT code, 10 runs (243 atoms): 319 to 758 s each on 16 vCPUs (AMD EPYC, Intel Xeon)."]}